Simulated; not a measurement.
{"formula": "BaAg6Ge2", "space_group": "P4/mmm", "property": "relaxed structure and formation energy", "method": {"name": "r²SCAN", "program": "dft", "known_error": "On alloys and other crystals with few anions or none in our tests, it missed measured formation enthalpies by 0.05 eV per atom and volumes by 1.5% on average. Its competing phases and elements may have used any of our builds. Put on one zero, their energies agreed within 0.13 meV per atom in nine of ten, but about one magnetic run in fifty ended in another state."}, "notes": ["A learned potential took the relaxation's first steps, and DFT finished it. No distortion of lower symmetry was looked for, except any that an order of spins or orbitals brings, so the crystal may be unstable against one.", "The hull is built from a list of measured and predicted phases of these elements, in the same method. Most of those were relaxed by a learned potential and then loosely by DFT, which in a few left the potential's cell as it was.", "In our tests the cohesive energies of 22 transition metals missed by 0.4 eV per atom on average, and a compound carries its elements' errors in proportion.", "The states at the Fermi level are averaged over about 0.1 eV.", "A label such as Ag1 counts that element's sites, in the structure's order.", "The formation energy is relative to bcc Ba, fcc Ag and diamond Ge.", "Our list of phases has no other structure of this formula, so none was compared."], "values": {"formation_energy_eV_per_atom": -0.169, "energy_above_hull_meV_per_atom": 41, "cohesive_energy_eV_per_atom": 3.17, "band_gap_eV": 0.0, "states_at_fermi_level_per_eV_per_atom": 0.3, "unenhanced_sommerfeld_coefficient_mJ_per_K2_per_mol_of_atoms": 0.71, "density_g_per_cm3": 8.34, "volume_Å3_per_atom": 20.56, "magnetic_order": "none", "dimensions_of_bonding": 3, "is_polar": false, "nearest_neighbours_Å": {"Ge–Ge": 2.58, "Ag–Ge": 2.69, "Ag–Ag": 2.85, "Ba–Ge": 3.5}, "neighbours": {"Ba": "8 Ge at 3.50 Å and 8 Ag at 3.54 Å", "Ag1": "12 Ag (8 at 2.85 and 4 at 3.25 Å) [distorted cuboctahedron]", "Ag2": "12 Ag (8 at 2.85 and 4 at 3.25 Å) and 2 Ge at 3.09 Å", "Ag3": "2 Ge at 2.69 Å, 9 Ag (4 at 2.85, 4 at 3.25 and 1 at 3.39 Å) and 2 Ba at 3.54 Å", "Ge": "1 Ge at 2.58 Å, 5 Ag (4 at 2.69 and 1 at 3.09 Å) and 4 Ba at 3.50 Å"}, "lowest_mixture_of_other_formulas": [{"formula": "Ag", "share_of_atoms": 0.667}, {"formula": "BaGe2", "space_group": "Pnma", "share_of_atoms": 0.333, "formation_energy_eV_per_atom": -0.631, "structure_is_from": "the Materials Project"}], "energy_above_that_mixture_meV_per_atom": 41}, "structure": {"cell": {"a": 4.594, "c": 8.768}, "sites": [["Ba", "1a", 0, 0, 0], ["Ag", "1b", 0, 0, 0.5], ["Ag", "1d", 0.5, 0.5, 0.5], ["Ag", "4i", 0, 0.5, 0.3069], ["Ge", "2h", 0.5, 0.5, 0.1472]], "relaxed_in": "r²SCAN", "before_relaxation": {"source": "a calculated one from the Alexandria database", "space_group": "P4/mmm", "cell": {"a": 4.659, "c": 8.785}, "sites": [["Ba", "1a", 0, 0, 0], ["Ag", "1b", 0, 0, 0.5], ["Ag", "1d", 0.5, 0.5, 0.5], ["Ag", "4i", 0, 0.5, 0.3044], ["Ge", "2h", 0.5, 0.5, 0.1501]]}}, "notes_on_the_results": {"notes": ["The relaxed crystal is itself among the listed phases, one from Alexandria.", "No lower state came from starting with parallel or opposed spins.", "Its electrons could fill whole bands, but these overlap the next by at least 1.84 eV."]}, "run_times": {"relaxation_and_ground_state": ["The learned potential PET-MAD, first guess at the structure, which DFT may not use (9 atoms): 14 s on 4 vCPUs (AMD EPYC).", "r²SCAN single point, 13 runs: from 9 s (9 atoms, 192 k-points, light settings) to 34 s (18 atoms, 96 k-points, spin-polarised, light settings) on 4 vCPUs (AMD EPYC), summing to 4.2 min.", "r²SCAN relaxation (9 atoms, 192 k-points, 5 steps): 20 s on 4 vCPUs (AMD EPYC).", "r²SCAN single point with band energies (9 atoms, 216 k-points, bands at 126 k-points): 16 s on 16 vCPUs (AMD EPYC).", "Together these used 24 vCPU-minutes."]}}